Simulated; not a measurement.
{"material": "Bi₂Te₂S on PtO₂", "family": "stacked monolayers of unlike semiconductors", "design": {"first": "PtO2", "second": "Bi2Te2S"}, "what": "The band offsets of one monolayer on another. The barrier for an electron is the second sheet's conduction edge less the first's, and for a hole the first's valence edge less the second's. Where a sheet's two faces are of different elements, the one named last faces the other sheet. A polar sheet's free structure may be given either way up. No sheet's stability was tested. Structures are Cartesian, in Å.", "method": "The programs are VASP 6.6.1 (our patched build r9) and our DFT code, both without spin polarisation. Each free sheet is relaxed in r²SCAN+rVV10 in VASP, within its structure type, after a rough relaxation in PBEsol. Its band edges against the vacuum are from HSE06 in VASP, plus a shift by spin–orbit coupling. Its r²SCAN edges, which are given for comparison, are also VASP's, without the coupling. The free sheet of PtO₂ has VASP's harder PAW datasets O_h and Pt_sv_GW, in our patched build r10, with cutoffs of 1,100 eV for its relaxation and 800 eV for its bands. For PtO₂, the spin–orbit shift is from r²SCAN in VASP. For Bi₂Te₂S, the spin–orbit shift is the difference between HSE06's bands with and without the coupling, in our DFT code. That sheet's bands are then interpolated onto a finer k-mesh, with the help of r²SCAN's bands with the coupling, also from our DFT code. A slightly strained common cell gives the spacing, the binding and the dipole that joining makes, which is added to the offsets. The cell is fitted to PtO₂ as relaxed with VASP's standard PAW datasets O and Pt, which VASP also uses for the stack. The stack is relaxed in r²SCAN+rVV10 in VASP, with no dipole correction, and then in our DFT code, with a dipole correction, to forces of 0.03 eV/Å. Its binding and dipole are from single points in r²SCAN+rVV10 in our DFT code, with a dipole correction and without spin–orbit coupling. The common cell stands for a twisted or incommensurate stack, on which the spacing and binding depend. The sheets' mixing of states and screening of each other are left out, as are excitons, and an alloy is one ordered cell. The check against measurements used only VASP, with spin–orbit shifts from r²SCAN, so the steps in our DFT code and the harder datasets are untested against measurement.", "check_against_measurements": {"summary": "No barrier for electrons was scored against a measurement in this family. Five between dichalcogenides of Mo, W or Pt were missed by 0.07 eV on average (Baranowski 2017, Li 2021, Catanzaro 2023, Zhao 2024, Zhang 2025). The one that was found for another sheet, from MoS₂ into BN, is converted from two measurements for holes that disagree (Xing 2020, Huberich 2026), and the calculation is 1.3 eV under their mean. The barrier for holes failed its check, mostly through doubtful measurements that it missed by up to 2.8 eV, as from WSe₂ into SnS₂ (Zribi 2019). It was 0.4 to 0.5 eV too small into BN from three dichalcogenides (Ulstrup 2019, Sushko 2020, Magorrian 2022), and 0.4 too large from MoSe₂ into PbI₂ (Xiao 2020). From WS₂ into GaS it is 0.97 eV, against 0.58 for stoichiometric GaS and 0.92 for a sulphur-poor film (Lu 2021). The least change below is a guess from those misses. No binding energy was checked.", "properties": {"barrier for electrons": {"bar": "unchecked", "least_change_taken_as_resolved": "0.6 eV"}}, "failed": {"barrier for holes": "an error in a change of 1.12 eV, against a bar of 0.35 and 1.07 for predicting no change, mostly through three doubtful measurements among nine"}}, "caution": "Some of these results are doubtful; see the notes after them.", "first": {"name": "PtO2", "formula": "PtO2", "structure_type": "octahedra, like CdI₂", "edges_against_the_facing_vacuum_eV": {"r2SCAN": {"valence": -7.298, "conduction": -5.162}, "HSE06": {"valence": -8.283, "conduction": -4.818}, "HSE06_with_spin_orbit_shift": {"valence": -8.257, "conduction": -4.794}}, "edges_in_this_cell's_zone": ["0.32 Å⁻¹ from Γ", "0.78 Å⁻¹ from Γ"], "gap_eV": 3.463, "least_direct_gap_eV": 3.886, "vacuum_rise_from_far_to_facing_side_eV": -0.0, "before_relaxing": {"symbols": ["O", "Pt", "O"], "cell": [[2.8886, 0.0, 0.0], [-1.4443, 2.501601, 0.0], [0.0, 0.0, 16.279529]], "positions": [[-0.0, 1.667734, 7.0], [0.0, 0.0, 8.139765], [1.4443, 0.833867, 9.279529]]}, "relaxed": {"symbols": ["O", "Pt", "O"], "cell": [[3.106927, 0.0, 0.0], [-1.553464, 2.690678, 0.0], [0.0, 0.0, 15.89357]], "positions": [[-0.0, 1.793785, 7.0], [-0.0, 0.0, 7.946785], [1.553464, 0.896893, 8.89357]]}}, "second": {"name": "Bi2Te2S", "formula": "Bi2Te2S", "structure_type": "five planes, like Bi₂Te₃", "edges_against_the_facing_vacuum_eV": {"r2SCAN": {"valence": -5.664, "conduction": -4.424}, "HSE06": {"valence": -5.842, "conduction": -4.404}, "HSE06_with_spin_orbit_shift": {"valence": -5.607, "conduction": -5.032}}, "edges_in_this_cell's_zone": ["0.12 Å⁻¹ from Γ", "Γ"], "gap_eV": 0.576, "least_direct_gap_eV": 0.724, "vacuum_rise_from_far_to_facing_side_eV": 0.0, "before_relaxing": {"symbols": ["Te", "Bi", "S", "Bi", "Te"], "cell": [[4.5, 0.0, 0.0], [-2.25, 3.897114, 0.0], [0.0, 0.0, 18.231097]], "positions": [[0.0, 0.0, 7.0], [0.0, 2.598076, 8.5], [2.25, 1.299038, 9.115549], [0.0, 0.0, 9.731097], [0.0, 2.598076, 11.231097]]}, "relaxed": {"symbols": ["Te", "Bi", "S", "Bi", "Te"], "cell": [[4.242655, 0.0, 0.0], [-2.121328, 3.674247, 0.0], [0.0, 0.0, 21.050007]], "positions": [[0.0, 0.0, 7.0], [0.0, 2.449498, 8.779352], [2.121328, 1.224749, 10.525004], [-0.0, 0.0, 12.270655], [0.0, 2.449498, 14.050007]]}}, "alignment": "type I, with both carriers lowest in Bi₂Te₂S", "barriers_from_first_into_second_eV": {"electron": -0.548, "hole": -2.339}, "stack": {"principal_strains": [[0.0179, 0.0179], [-0.0139, -0.0139]], "spacing_A": 3.045, "rigid_binding_meV_per_A2": 16.43, "rise_of_second_sheet_by_the_dipole_eV": -0.311, "before_relaxing": {"symbols": ["O", "Pt", "O", "O", "Pt", "O", "O", "Pt", "O", "O", "Pt", "O", "O", "Pt", "O", "O", "Pt", "O", "O", "Pt", "O", "Te", "Bi", "S", "Bi", "Te", "Te", "Bi", "S", "Bi", "Te", "Te", "Bi", "S", "Bi", "Te", "Te", "Bi", "S", "Bi", "Te"], "cell": [[8.367172, 0.0, 0.0], [-4.183586, 7.246183, 0.0], [0.0, 0.0, 26.087358]], "positions": [[3.585931, 0.690113, 7.0], [5.378896, 1.035169, 7.948176], [4.183586, 2.415394, 8.896351], [2.988276, 3.79562, 7.0], [4.781241, 4.140676, 7.948176], [3.585931, 5.520901, 8.896351], [0.597656, 1.725282, 7.0], [2.390621, 2.070338, 7.948176], [1.19531, 3.450563, 8.896351], [2.390621, 6.901127, 7.0], [0.0, 0.0, 7.948176], [7.171861, 1.380225, 8.896351], [0.0, 4.830789, 7.0], [1.792966, 5.175845, 7.948176], [0.597655, 6.55607, 8.896351], [5.976552, 2.760451, 7.0], [-0.597655, 3.105507, 7.948176], [-1.792966, 4.485732, 8.896351], [-2.988275, 5.865958, 7.0], [-1.19531, 6.211014, 7.948176], [1.792965, 0.345056, 8.896351], [-1.781793, 3.793092, 19.087358], [0.31, 2.585394, 17.308006], [6.585379, 1.377697, 15.562354], [-1.781793, 3.793092, 13.816703], [0.31, 2.585394, 12.037351], [2.401793, 3.793092, 19.087358], [4.493586, 2.585394, 17.308006], [2.401793, 1.377697, 15.562354], [2.401793, 3.793092, 13.816703], [4.493586, 2.585394, 12.037351], [0.31, 0.17, 19.087358], [-1.781793, 6.208486, 17.308006], [4.493586, 5.000788, 15.562354], [0.31, 0.17, 13.816703], [-1.781793, 6.208486, 12.037351], [4.493586, 0.17, 19.087358], [2.401793, 6.208486, 17.308006], [0.31, 5.000788, 15.562354], [4.493586, 0.17, 13.816703], [2.401793, 6.208486, 12.037351]]}, "relaxed": {"symbols": ["O", "Pt", "O", "O", "Pt", "O", "O", "Pt", "O", "O", "Pt", "O", "O", "Pt", "O", "O", "Pt", "O", "O", "Pt", "O", "Te", "Bi", "S", "Bi", "Te", "Te", "Bi", "S", "Bi", "Te", "Te", "Bi", "S", "Bi", "Te", "Te", "Bi", "S", "Bi", "Te"], "cell": [[8.367172, 0.0, 0.0], [-4.183586, 7.246183, 0.0], [0.0, 0.0, 25.999761]], "positions": [[3.558613, 0.666618, 7.003338], [5.352016, 1.015976, 7.916589], [4.149859, 2.397569, 8.811583], [2.95907, 3.784268, 6.998616], [4.754166, 4.125091, 7.911203], [3.563806, 5.497355, 8.830571], [0.560421, 1.706131, 7.008425], [2.360907, 2.053574, 7.906406], [1.173588, 3.435391, 8.826652], [2.36727, 6.884366, 7.011402], [-0.028132, -0.015543, 7.925807], [7.138986, 1.363306, 8.837859], [-0.029656, 4.814103, 7.011953], [1.766097, 5.158988, 7.91965], [0.569558, 6.539427, 8.836135], [5.953882, 2.740577, 7.005444], [-0.627692, 3.088026, 7.923971], [-1.824377, 4.466039, 8.835725], [-3.015194, 5.855562, 7.010405], [-1.222832, 6.194801, 7.92502], [1.766477, 0.337129, 8.831857], [-1.756494, 3.810683, 19.015719], [0.340542, 2.60048, 17.214532], [6.615577, 1.386868, 15.449793], [-1.74679, 3.813376, 13.692955], [0.335774, 2.597329, 11.871742], [2.431734, 3.806582, 19.017189], [4.521442, 2.601888, 17.212258], [2.42181, 1.400624, 15.441783], [2.428166, 3.81571, 13.671892], [4.537847, 2.612648, 11.893421], [0.341186, 0.188831, 19.01893], [-1.754457, 6.226094, 17.216195], [4.524828, 5.013886, 15.446274], [0.337918, 0.185753, 13.666981], [-1.748562, 6.218046, 11.872921], [4.522911, 0.185656, 19.017072], [2.430984, 6.225217, 17.215279], [0.347981, 5.023116, 15.453153], [4.522698, 0.18835, 13.682665], [2.419035, 6.236797, 11.863747]]}}, "notes_on_the_results": {"warnings": ["One barrier is too near zero for this method to settle the type of alignment."]}, "run_times": ["HSE06 bands of a free sheet in our DFT code, on 12×12 k-points (5 atoms): 15 s on 16 vCPUs (AMD EPYC).", "HSE06 bands of a free sheet with spin–orbit coupling in our DFT code, on 12×12 k-points (5 atoms): 1,096 s on 16 vCPUs (Intel Xeon).", "r²SCAN bands of a free sheet with spin–orbit coupling in our DFT code, on 24×24 k-points (5 atoms): 25 s on 16 vCPUs (Intel Xeon).", "relaxation in r²SCAN+rVV10, in our DFT code (41 atoms): 306 s on 8 vCPUs (Intel Xeon).", "single point in r²SCAN+rVV10, in our DFT code, 3 runs (20 to 41 atoms): 44 to 58 s each on 8 vCPUs (AMD EPYC, Intel Xeon)."]}